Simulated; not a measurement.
{"step": "Al(CH3)Cl2* → Al(CH3)Cl* + Cl*", "face": "θ-CuAl₂(001)", "about": "Part of a network of reactions for the thermal atomic layer deposition of CuAl2 on itself. The slab was cut from the crystal at rev-vdW-DF2's lattice (a = 6.044, c = 4.870 Å), and is 7.1 Å thick, with its lowest 55% of atoms held and Al outermost. In rev-vdW-DF2 it had the lowest surface energy of 29 endings of 9 low-index faces that aren't polar, each in its smallest cell, at chemical potentials midway between those of the film's equilibria with its two neighbouring solids. In rev-vdW-DF2's tests of this slab with Cl, CO and an adatom, a finer k-mesh than the energies' moved an energy of adsorption by up to 0.07 eV (5.8%), a wider cell (where the site was the same) by 0.02 eV (1.8%), and more held layers by 0.10 eV (8.0%), where the percentages are of those energies' mean size. The film is taken to be this form of the crystal, though it may grow in another, or be amorphous.", "method": "Plane-wave PAW DFT in our DFT code. rev-vdW-DF2 made the structures and vibrations, from starts that learned potentials proposed, and r²SCAN+rVV10, optB88-vdW and RPBE are single points on those structures. optB88-vdW is close kin to rev-vdW-DF2, so their agreement shows little, and RPBE has no dispersion, so it binds large fragments too weakly. A star marks what is adsorbed. Each fragment is alone in its cell on a clean face, where a film that grows is crowded and rough. Energies are electronic, with no zero-point energy unless they say so. The slab is Al64Cu24, with its lowest 48 atoms held, in a cell of 1.46 nm² by 25 Å, with a dipole correction. Its k-mesh is 3×3 for structures and 3×3 for energies, which are extrapolated from a Gaussian smearing of 0.2 eV. Each energy had a search for lower electronic states. rev-vdW-DF2's also tested for a magnet, and the other methods have spin only where it found one. Wavenumbers are with the slab held still, so by the reduced mass the stretch of a bond to one of its atoms is too low, by up to about half where that atom is much the lighter. Reactants and products are each at their lowest found, and apart, from runs that aren't among those timed here. Free molecules and solids were relaxed in rev-vdW-DF2 too, in cells and meshes of their own, and each method has one cutoff for them and the slab. Atoms count as bonded within 1.22 times the sum of their covalent radii plus 0.1 Å, and hollows of different stacking aren't told apart.", "search": "The learned potential PET-MAD began 18 scans and 40 guesses with the bonds half made, and refined the lowest, which it also tried at 24 other places. Another learned potential climbed from 32 copies of the lowest tops. DFT tried 4 of the lowest paths, and a lower one may exist. Moves between sites and conformers are taken to be faster than the step. One calculator jumped between all these structures, which is the likely cause of any warning on its trajectory's energy.", "known_errors": ["Against 15 barriers of small molecules on Ru, Rh, Ir and NiAl, derived from measurements (three are those of functionals that match molecular beams, one of them RPBE), the mean absolute error was 0.41 eV (46% of the mean size) in rev-vdW-DF2, 0.50 (55%) in r²SCAN+rVV10, 0.35 (39%) in optB88-vdW and 0.16 (18%) in RPBE. On average rev-vdW-DF2 put the 7 from the gas 0.56 eV (77%) too low, the 5 splittings on the surface 0.29 eV (31%) too low and the 3 recombinations 0.28 eV (22%) too high. In rev-vdW-DF2, 29 differences between them of over 0.2 eV (0.87 on average) were 58% off, and 86% had the right sign. So rev-vdW-DF2 missed our pass mark (0.2 eV and 25%, with differences under 50% off and 85% right in sign). RPBE met it. Trends between faces are barely tested. No measured case had a halogen, a precursor or a large ligand, or was on Mo or a silicide.", "In all 26 whole reactions that were checked against tabulated enthalpies (of metal halides, carbonyls and RuO₄), all four methods put the way from the gaseous precursor to the film too far uphill, by a mean 1.6 to 1.9 eV a molecule (47% to 57% of the mean size). Their spread doesn't show this error, and how it's shared among the steps is unknown.", "A random 162 steps were searched again on PET-MAD alone, about three times as hard and from another seed. In rev-vdW-DF2 its top was over 0.1 eV lower (about 14% of a typical barrier) in 24, and that much higher in 11. Only 10 of the lower ones were converged saddles that lead to the products, and those were at most 0.5 eV lower.", "As a test of the program alone, VASP made r²SCAN+rVV10 single points on the same structures for 1099 steps of smaller fragments without spin. Its barriers differed from our DFT code's by a mean 0.004 eV (0.6% of their mean size), and by at most 0.03."], "outcome": "The top is a saddle that was converged on DFT's forces, with a negative curvature along its mode. DFT relaxations from its two sides gave the structures before and after it. Those could stop at 0.05 eV/Å, so either may be a shelf and no true minimum.", "top_above_the_reactants_eV": {"rev-vdW-DF2": 0.3, "r²SCAN+rVV10": 0.34, "optB88-vdW": 0.3, "RPBE": 0.27, "range": "0.07 eV, 23% of their mean size (0.04 eV without RPBE)"}, "top_above_the_free_molecule_eV": {"rev-vdW-DF2": -1.34, "r²SCAN+rVV10": -1.3, "optB88-vdW": -1.43, "RPBE": -0.66, "range": "0.77 eV, 65% of their mean size (0.13 eV without RPBE)", "signs": "agree"}, "reaction_energy_eV": {"rev-vdW-DF2": 0.1, "r²SCAN+rVV10": 0.11, "optB88-vdW": 0.06, "RPBE": 0.02, "range": "0.09 eV, of values near zero (0.05 eV without RPBE)", "signs": "too near zero to tell"}, "rates": {"about": "By transition-state theory, at kT/h over the highest in free energy of the top and the two sides, with no tunnelling, diffusion or count of equivalent paths. Where two fragments meet, a constant is per site, and is to be multiplied by both coverages. The adsorbate's atoms vibrate harmonically on a rigid slab, with imaginary modes and those under 50 cm⁻¹ raised to that, which understates the entropy of what is loosely bound.", "°C": [200, 300, 400], "forward": {"rev-vdW-DF2_zero_point_change_to_the_top_eV": -0.02, "rev-vdW-DF2_prefactor_over_the_top_at_300_°C_per_s": "7.4e+12", "log10_rate_constant_per_s": {"rev-vdW-DF2": [9.9, 10.4, 10.8], "r²SCAN+rVV10": [9.4, 10.1, 10.5], "optB88-vdW": [9.8, 10.4, 10.8], "RPBE": [10.1, 10.6, 11.0], "range": [0.7, 0.5, 0.5], "range_without_RPBE": [0.5, 0.3, 0.3]}}, "backward": {"rev-vdW-DF2_zero_point_change_to_the_top_eV": -0.01, "rev-vdW-DF2_prefactor_over_the_top_at_300_°C_per_s": "3.0e+12", "log10_rate_constant_per_s": {"rev-vdW-DF2": [10.5, 10.8, 11.1], "r²SCAN+rVV10": [10.1, 10.5, 10.8], "optB88-vdW": [9.9, 10.4, 10.7], "RPBE": [9.9, 10.4, 10.7], "range": [0.6, 0.4, 0.4], "range_without_RPBE": [0.6, 0.4, 0.4]}}, "from_the_gas": {"about": "Of an ideal gas that is trapped at every collision, and then either leaves or takes this step, on 15 sites a nm².", "collisions_per_site_and_s_at_10_Pa": [7600.0, 6900.0, 6400.0], "log10_chance_per_collision": {"rev-vdW-DF2": [0.0, 0.0, 0.0], "r²SCAN+rVV10": [0.0, 0.0, 0.0], "optB88-vdW": [0.0, 0.0, 0.0], "RPBE": [0.0, 0.0, -0.1], "range": [0.0, 0.0, 0.1], "range_without_RPBE": [0.0, 0.0, 0.0]}}}, "in_rev-vdW-DF2": {"apart": {"Al(CH3)Cl2*": "Al to 1 Al; Cl to 1 Al (×2)", "Al(CH3)Cl*": "Al to 2 Al; Cl to 1 Al", "Cl*": "Cl to 1 Al"}, "along_the_path": {"before": {"eV_against_the_top_on_the_structures_mesh": -0.29, "parting_Al1–Cl7_Å": 2.35, "bonded": "Al to 1 Al; Cl to 1 Al (×2)"}, "top": {"eV_against_the_top_on_the_structures_mesh": 0.0, "parting_Al1–Cl7_Å": 3.24, "bonded": "Al to 3 Al; Cl to 1 Al (×2)"}, "after": {"eV_against_the_top_on_the_structures_mesh": -0.05, "parting_Al1–Cl7_Å": 4.01, "bonded": "Al to 3 Al; Cl to 1 Al (×2)"}}, "at_the_top": {"bonds_to_the_slab_Å": {"Al1–Al(s)": [2.55, 3.06, 3.11], "Cl6–Al(s)": [2.41], "Cl7–Al(s)": [2.23]}, "own_bonds_Å": {"Al1–C2": 1.96, "C2–H3": 1.1, "C2–H4": 1.1, "C2–H5": 1.1, "Al1–Cl6": 2.32}, "bader_charge_e": -1.36, "bader_charges_e": {"Al1": 1.06, "C2": -0.72, "H3": 0.01, "H4": 0.02, "H5": 0.0, "Cl6": -0.89, "Cl7": -0.84}, "work_function_eV": {"clean": 4.06, "with_it": 4.37}, "largest_move_of_a_slab_atom_Å": 0.45, "wavenumbers_cm-1": "71i 58 61 73 76 86 104 112 168 209 253 324 608 625 658 1166 1394 1397 2932 3010 3019", "structure_Å": "Al1 0.00 0.00 2.38; C2 -0.64 -0.62 4.12; H3 -1.47 0.00 4.48; H4 0.18 -0.55 4.86; H5 -0.97 -1.66 4.08; Cl6 0.31 2.29 2.55; Cl7 3.23 -0.16 2.55; Al(s) -2.02 0.20 0.01; Al(s) -0.11 2.13 0.18; Al(s) 0.78 -0.98 0.15; Al(s) 3.74 0.02 0.39"}}, "notes": ["No barrier was sought between the gas and its adsorbed state."], "run_times": ["a search for a fragment's poses with the learned potential PET-MAD (95 atoms): 448 s on 16 vCPUs (AMD EPYC).", "a search for a step's saddles with the learned potential PET-MAD (95 atoms): 1,746 s on 16 vCPUs (AMD EPYC).", "rev-vdW-DF2 search for a saddle and its ends in our DFT code, with the learned potential PET-MAD choosing the steps, 2 runs (95 atoms): 506 to 1,071 s each on 16 vCPUs (AMD EPYC).", "rev-vdW-DF2 relaxation of a slab in our DFT code (88 atoms): 45 s on 16 vCPUs (AMD EPYC).", "rev-vdW-DF2 single point on a slab in our DFT code, with a search for lower electronic states, 3 runs (88 to 95 atoms): 29 to 243 s each on 16 vCPUs (AMD EPYC).", "r²SCAN+rVV10 single point on a slab in our DFT code, with a search for lower electronic states, 2 runs (88 to 95 atoms): 112 to 183 s each on 16 vCPUs (AMD EPYC).", "optB88-vdW single point on a slab in our DFT code, with a search for lower electronic states, 2 runs (88 to 95 atoms): 32 to 72 s each on 16 vCPUs (AMD EPYC).", "RPBE single point on a slab in our DFT code, with a search for lower electronic states, 2 runs (88 to 95 atoms): 34 to 47 s each on 16 vCPUs (AMD EPYC).", "searches for saddles and their ends with a learned potential, and not DFT (95 atoms): 8 s on one shared H100.", "rev-vdW-DF2 force constants of an adsorbate by finite differences in our DFT code, 2 runs (95 atoms): 559 to 862 s each on 16 vCPUs (AMD EPYC)."]}